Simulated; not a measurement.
{"formula": "AgAl3As2Se2", "space_group": "P-4m2", "property": "point defect", "of": {"defect": "O on As's site"}, "method": {"name": "HSE06 supercell at one k-point, with the atoms held where r²SCAN left them after a search in PBEsol, and corrected for its size", "program": "VASP 6.6.1, with our DFT code for the band gap and the permittivities, and pydefect 0.10.1 for the correction", "known_error": "Twenty donors' levels were 0.13 eV from measured ones on average, but the eight deeper than 0.1 eV were 0.3 off and the worst 1.2."}, "notes": ["Charges from +1 to −1 were calculated, in a supercell of 64 atoms whose images lie 11.3 Å apart. There, at one mean-value k-point, away from Γ, VASP relaxed nine defect structures with PBEsol, and then, with r²SCAN, the best at each charge that the defect held. A relaxation stops, often at its first step in the second functional, once it is predicted to gain under 4 meV more in the first or 8 meV in the second, and that gain is counted. One that runs out of steps may have up to 50 meV left. The size correction (after Kumagai and Oba) uses a static permittivity of 8.9 to 9.4 by axis.", "Only the nearest neighbours are listed, so longer bonds may be left out.", "The remaining notes are on the crystal's structure and ground state.", "r²SCAN puts Cu's and Ag's filled d levels too high, so such a compound's gap is typically 0.6 to 1.1 eV too narrow, and can close."], "structure": {"cell": {"a": 3.989, "c": 11.963}, "sites": [["Ag", "1a", 0, 0, 0], ["Al", "1d", 0, 0, 0.5], ["Al", "2f", 0.5, 0.5, 0.2622], ["As", "2g", 0, 0.5, 0.3806], ["Se", "2g", 0, 0.5, 0.8536]], "relaxed_in": "r²SCAN", "starting_structure": "a calculated one, made by putting other elements into a structure from the Materials Project or the Crystallography Open Database and relaxing it with the learned potential PET-OMat"}, "values": {"host_band_gap_eV": 2.06, "stable_charges": [1, -1], "further_charges_may_be_stable": true, "transition_levels": [{"charges": "+1/-1", "above_valence_band_eV": 1.27, "below_conduction_band_eV": 0.79}]}, "ground_state": {"method": "r²SCAN", "program": "our DFT code", "energy_above_hull_meV_per_atom": 18, "magnetic_order": "none"}, "notes_on_the_results": {"notes": ["VASP then ran HSE06 on three of the defect's structures and on the perfect cell, with the atoms held. Those are the states that were stable in r²SCAN or might become so, and the hybrid hasn't tested any other charge. The valence-band top is the perfect cell's highest level, moved by r²SCAN's step from its k-point to the true top, and the gap of 2.1 eV is HSE06's by our DFT code.", "As the Fermi level rises through the gap, the defect's charge goes from +1 to −1. (+1/−1) lies 1.27 eV above the valence-band top and 0.79 eV below the conduction-band bottom. It takes more than one electron at once, but there the charge 0 lies 0.00 eV higher, so near that a negative U isn't shown.", "Counting from the valence-band top, the study from r²SCAN's energies, in the same gap, has (+1/0) at 1.21 eV; (0/−1) at 1.30 eV.", "At a charge of +1, it has 3 Al at 1.91 Å, where As had 4 Al at 2.45 Å (of which 1 Al is now 3.61 Å away), and lies 0.6 Å off the site. At a charge of −1, it has 3 Al at 1.83 to 1.99 Å, where As had 4 Al at 2.45 Å (of which 1 Al is now 3.15 Å away), and lies 0.9 Å off the site, and one Al atom has moved 0.9 Å towards the defect's site."]}, "run_times": {"this_property": ["Our DFT code, r²SCAN single point (8 atoms, 50 k-points): 8 s on 4 vCPUs (AMD EPYC).", "Our DFT code, HSE06 single point with band energies (8 atoms, 50 k-points, bands at 2 k-points): 29 s on 16 vCPUs (AMD EPYC).", "Our DFT code, r²SCAN single point with band energies (8 atoms, 150 k-points, bands at 4 k-points): 11 s on 4 vCPUs (AMD EPYC).", "Our DFT code, r²SCAN DFPT Γ-point phonons, permittivity and Born charges with their ground state (8 atoms, 100 k-points, further k-points of its own for the field's response): 30 s on 16 vCPUs (AMD EPYC).", "pydefect, finite-size charge corrections, 9 runs: 2 to 3 s each on 4 vCPUs, summing to 22 s.", "Its runs, timed or not, include those on the perfect crystal, and the semilocal search for the defect's structures."]}}